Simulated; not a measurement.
{"formula": "LuZrGe4", "space_group": "Amm2", "property": "optical response and colour of a metal", "method": {"name": "r²SCAN", "program": "dft", "known_error": "In our tests on 21 metals, its reflectance near 633 nm missed the measured one by 4 percentage points in the median, but by 19 to 28 in copper, TiN and AuAl₂, and in an earlier test by 38 in VN."}, "notes": ["The spectrum is that of independent particles, without local fields or spin–orbit coupling. The free electrons' damping isn't calculated, but taken as 0.1 eV. The transitions between bands are smeared by 0.1 eV, and their lifetimes, which would smooth peaks and dips, are left out.", "A reflectance is a flat surface's at normal incidence, and the colour is that of its mirror reflection in daylight. They and ε are means over polarisations. The film is free-standing and has that mean ε, and the sunlight is AM1.5G. The sphere is far smaller than the wavelength, and a value for a range is a mean over photon energy.", "The lowest plasmon is taken as the first energy at which ε₁ rises through zero with an ε₂ under 2, or under 5 if that zero is sharp. The strongest peak of energy loss can lie far higher. Over 8 eV ε₁ often grazes zero, so the plasmon can be many eV wide, and another zero could have counted. Its energy hasn't been tested against measurement."], "values": {"unscreened_plasma_energy_of_free_electrons_eV": 4.22, "least_unscreened_plasma_energy_over_polarisations_eV": 2.53, "polarisation_of_plasmon_and_onset": "along b", "lowest_plasmon_eV": 17.18, "interband_onset_eV": null, "reflectance_percent": {"450 nm": 52, "550 nm": 54, "633 nm": 58, "650 nm": 59}, "permittivity_at_633_nm": {"ε1": -1.1, "ε2": 22}, "interband_ε2": {"0.5 eV": 58, "0.75 eV": 36, "1 eV": 35, "1.25 eV": 35, "1.5 eV": 31, "2 eV": 21, "3 eV": 18, "5 eV": 12}, "plasmonic_quality_−ε1/ε2_at_633_nm": 0.05, "colour_CIELAB": {"L*": 78, "a*": 2, "b*": 3, "C*": 4}, "sunlight_absorbed_by_an_opaque_piece_percent": 41, "daylight_through_a_10_nm_film_percent": 22, "width_of_hyperbolic_range_eV": 0.0, "absorption_of_a_small_sphere_in_water_um2_per_um3": {"400 to 700 nm": 13, "700 to 1350 nm": 4.0}, "mean_interband_ε2_from_800_to_2500_nm": 37}, "structure": {"cell": {"a": 3.791, "b": 3.863, "c": 15.618}, "sites": [["Lu", "2a", 0, 0, 0], ["Zr", "2b", 0.5, 0, 0.2134], ["Ge", "2a", 0, 0, 0.3547], ["Ge", "2a", 0, 0, 0.665], ["Ge", "2b", 0.5, 0, 0.5574], ["Ge", "2b", 0.5, 0, 0.8523]], "relaxed_in": "r²SCAN", "starting_structure": "a calculated one from the Open Quantum Materials Database"}, "ground_state": {"method": "r²SCAN", "program": "dft", "energy_above_hull_meV_per_atom": 0, "magnetic_order": "none"}, "notes_on_the_results": {"notes": ["The free electrons' plasma energy is 4.22 eV (4.8 along a, 4.9 along b and 2.5 along c). The plasmon is given for light polarised along b, where the crystal conducts best. That polarisation's ε₁ first rises through zero at 2.64 eV, but with an ε₂ of 15 that is too damped to count as a plasmon. The lowest zero that is sharp, or has little loss, is the plasmon at 17.18 eV.", "For light polarised along b, the ε₂ of the transitions between bands is already over 1 at 0.3 eV, the lowest energy that is looked at, so no onset is given. A clear window, in which it stays under 1 just above the plasmon, is looked for only where the plasmon lies under 5 eV.", "At 633 nm, by axis, ε is −6.9 + 22i along a, −6.4 + 21i along b and 9.8 + 23i along c. Depending on the polarisation, it reflects 62% along a, 61% along b and 51% along c, a contrast of 11 points.", "The absorption of a small sphere of it in water has no strong, clear peak between 0.5 and 5 eV, but rises to 44 μm² per μm³ by 5 eV. The sphere's plasmon needs ε₁ near −3.5 and a small ε₂.", "From 0.3 eV, the lowest energy that is looked at, to 2.63 eV, ε₁ is negative for one polarisation and positive for another, and that is the widest of several such stretches. But to count as hyperbolic it has to be larger in size than ε₂ in both, and no such range is 0.05 eV wide. Within that stretch it comes nearest at 0.73 eV, where ε is −11 + 53i along a, −29 + 49i along b and 13 + 22i along c."]}, "run_times": {"this_property": ["r²SCAN single point with independent-particle optics (6 atoms, 512 k-points, 256-point k-mesh for the optics, 91 bands, k·p interpolation between the k-points): 65 s on 4 vCPUs (Intel Xeon)."]}}